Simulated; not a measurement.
{"formula": "Y3CuSn3", "space_group": "C2/m", "property": "plasma frequency and Fermi velocity", "method": {"name": "r²SCAN", "program": "The DFT code and BoltzTraP2 26.3.1", "known_error": "In our tests on 28 metals, its plasma frequencies missed the measured ones by 13% in the median and were mostly too high, most of all in the magnets Fe and FeSn, at 1.7 and 2.6 times the measured."}, "notes": ["BoltzTraP2 interpolated the bands from 3946 irreducible k-points. The sums over the Fermi surface are at 300 K, without spin–orbit coupling. The plasma frequency is Drude's, unscreened. All electrons are taken to have one mean free path λ, which isn't calculated. Correlations that make electrons heavier are left out."], "values": {"plasma_frequency_eV": 1.99, "rms_fermi_velocity_1e5_m_per_s": 2.95, "resistivity_times_mean_free_path_1e-16_ohm_m2": 40.3, "lowest_plasma_frequency_eV": 1.64, "highest_plasma_frequency_eV": 2.41, "resistivity_times_mean_free_path_along_best_axis_1e-16_ohm_m2": 26.3, "resistivity_times_mean_free_path_along_worst_axis_1e-16_ohm_m2": 59.5}, "structure": {"cell": {"a": 11.203, "b": 4.461, "c": 14.808, "beta": 109.61}, "sites": [["Y", "4i", 0.0305, 0, 0.3842], ["Y", "4i", 0.0964, 0, 0.9211], ["Y", "4i", 0.2393, 0, 0.2298], ["Cu", "4i", 0.2675, 0, 0.6091], ["Sn", "4i", 0.3536, 0, 0.4536], ["Sn", "4i", 0.3693, 0, 0.9235], ["Sn", "4i", 0.4743, 0, 0.7633]], "relaxed_in": "r²SCAN", "starting_structure": "a calculated one from the Alexandria database"}, "ground_state": {"method": "r²SCAN", "program": "dft", "energy_above_hull_meV_per_atom": 41, "magnetic_order": "none"}, "notes_on_the_results": {"notes": ["The plasma frequency is 2.41 eV at 4° from c, 1.83 at 4° from the normal to the bc plane and 1.64 along b, with a root mean square of 1.99. On their own k-mesh, these sums have 0.43 states per eV and atom at the Fermi level.", "The resistivity times λ is 26.3 × 10⁻¹⁶ Ω m² at 5° from c, 51.1 at 5° from the normal to the bc plane and 59.5 along b, with a harmonic mean of 40.3."]}, "run_times": {"this_property": ["r²SCAN single point with band energies, 11 runs (14 atoms, 144 k-points): from 18 s (bands at 82 k-points) to 1.8 min (bands at 1,315 k-points) on 16 vCPUs (AMD EPYC), summing to 12 min.", "BoltzTraP2, band interpolation and Boltzmann transport, 4 runs (14 atoms, 8 bands): from 3 s (82 irreducible k-points) to 7 s (1,256 irreducible k-points) on 4 vCPUs (AMD EPYC), summing to 18 s.", "BoltzTraP2, band interpolation and Boltzmann transport (14 atoms, 8 bands, 3,946 irreducible k-points): 33 s on 32 vCPUs (AMD EPYC).", "Together these used 3.5 vCPU-hours."]}}